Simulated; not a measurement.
{"formula": "Zr2CuAl8", "space_group": "P4/mmm", "property": "relaxed structure and formation energy", "method": {"name": "r²SCAN", "program": "dft", "known_error": "On alloys and other crystals with few anions or none in our tests, it missed measured formation enthalpies by 0.05 eV per atom and volumes by 1.5% on average. Its competing phases and elements may have used any of our builds. Put on one zero, their energies agreed within 0.13 meV per atom in nine of ten, but about one magnetic run in fifty ended in another state."}, "notes": ["A learned potential took the relaxation's first steps, and DFT finished it. No distortion of lower symmetry was looked for, except any that an order of spins or orbitals brings, so the crystal may be unstable against one.", "The hull is built from a list of measured and predicted phases of these elements, in the same method. Most of those were relaxed by a learned potential and then loosely by DFT, which in a few left the potential's cell as it was.", "In our tests the cohesive energies of 22 transition metals missed by 0.4 eV per atom on average, and a compound carries its elements' errors in proportion.", "The states at the Fermi level are averaged over about 0.1 eV.", "A label such as Al1 counts that element's sites, in the structure's order.", "The formation energy is relative to ω-Zr (lower in r²SCAN than its usual form), fcc Cu and fcc Al.", "Our list of phases has no other structure of this formula, so none was compared."], "values": {"formation_energy_eV_per_atom": -0.38, "energy_above_hull_meV_per_atom": 60, "cohesive_energy_eV_per_atom": 4.38, "band_gap_eV": 0.0, "states_at_fermi_level_per_eV_per_atom": 0.37, "unenhanced_sommerfeld_coefficient_mJ_per_K2_per_mol_of_atoms": 0.88, "density_g_per_cm3": 4.16, "volume_Å3_per_atom": 16.74, "magnetic_order": "none", "dimensions_of_bonding": 3, "is_polar": false, "nearest_neighbours_Å": {"Cu–Al": 2.47, "Al–Al": 2.75, "Zr–Al": 2.85}, "neighbours": {"Zr": "12 Al (4 at 2.85, 4 at 2.91 and 4 at 2.94 Å) [cuboctahedron]", "Cu": "8 Al at 2.47 Å [cube]", "Al1": "4 Zr at 2.85 Å and 8 Al (4 at 2.91 and 4 at 2.96 Å) [cuboctahedron]", "Al2": "8 Al (4 at 2.83 and 4 at 2.96 Å) and 4 Zr at 2.91 Å [cuboctahedron]", "Al3": "2 Cu at 2.47 Å (113° apart), 7 Al (1 at 2.75, 2 at 2.83 and 4 at 2.91 Å) and 2 Zr at 2.94 Å"}, "shortest_distances_of_other_pairs_Å": {"Zr–Cu": 3.47, "Zr–Zr": 3.95}, "lowest_mixture_of_other_formulas": [{"formula": "ZrAl3", "space_group": "I4/mmm", "share_of_atoms": 0.727, "formation_energy_eV_per_atom": -0.525, "structure_is_from": "the Materials Project"}, {"formula": "CuAl2", "space_group": "Fm-3m", "share_of_atoms": 0.273, "formation_energy_eV_per_atom": -0.211, "structure_is_from": "the Materials Project"}], "energy_above_that_mixture_meV_per_atom": 60}, "structure": {"cell": {"a": 4.112, "c": 10.891}, "sites": [["Zr", "2g", 0, 0, 0.3185], ["Cu", "1a", 0, 0, 0], ["Al", "2e", 0, 0.5, 0.5], ["Al", "2h", 0.5, 0.5, 0.3048], ["Al", "4i", 0, 0.5, 0.1261]], "relaxed_in": "r²SCAN", "before_relaxation": {"source": "a calculated one from the Alexandria database", "space_group": "P4/mmm", "cell": {"a": 4.155, "c": 10.874}, "sites": [["Zr", "2g", 0, 0, 0.3177], ["Cu", "1a", 0, 0, 0], ["Al", "2e", 0, 0.5, 0.5], ["Al", "2h", 0.5, 0.5, 0.3064], ["Al", "4i", 0, 0.5, 0.1263]]}}, "notes_on_the_results": {"notes": ["No lower state came from starting with parallel or opposed spins."]}, "run_times": {"relaxation_and_ground_state": ["The learned potential PET-MAD, first guess at the structure, which DFT may not use (11 atoms): 13 s on 4 vCPUs (AMD EPYC).", "r²SCAN single point, 8 runs (11 atoms): from 6 s (200 k-points, light settings) to 17 s (196 k-points, spin-polarised, light settings) on 4 vCPUs, summing to 83 s.", "r²SCAN single point, 4 runs (22 atoms, spin-polarised, light settings): from 7 s to 10 s (both of those: 108 k-points) on 16 vCPUs, summing to 34 s.", "r²SCAN relaxation (11 atoms, 196 k-points, 5 steps): 6 s on 16 vCPUs (Intel Xeon).", "r²SCAN single point with band energies (11 atoms, 256 k-points, bands at 126 k-points): 7 s on 16 vCPUs (AMD EPYC).", "Together these used 19 vCPU-minutes."]}}